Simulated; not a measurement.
{"formula": "SrZn2Sb2", "space_group": "P-3m1", "property": "electric field gradients and quadrupole couplings", "method": {"name": "r²SCAN+rVV10", "program": "dft", "known_error": "In our tests on 74 crystals, 83 quadrupole couplings of various elements lay typically 10% from the measured ones, and within 25% four times in five, though small ones can be far off."}, "notes": ["The gradients are for atoms at rest. Vzz is the tensor's principal value of largest size. A coupling is the size of eQVzz/h, for the isotope's tabulated quadrupole moment Q (Stone, IAEA, INDC(NDS)-0833, 2021).", "Spin–orbit coupling is left out, which can move the gradients at and beside Sb. In our tests it moved some heavy elements' by next to nothing, and Bi's in Bi₂Se₃ by over half."], "caution": "Some of these results are doubtful; see the notes after them.", "values": {"sites": {"Sr": {"Vzz_1e21_V_per_m2": -0.07, "asymmetry": 0.0, "isotope": "87Sr", "quadrupole_coupling_size_MHz": 0.486, "highest_NQR_line_MHz": 0.081}, "Zn": {"Vzz_1e21_V_per_m2": 1.16, "asymmetry": 0.0, "isotope": "67Zn", "quadrupole_coupling_size_MHz": 3.44, "highest_NQR_line_MHz": 1.03}, "Sb": {"Vzz_1e21_V_per_m2": -5.35, "asymmetry": 0.0, "Vzz_axis": "along c (towards a neighbouring Zn)", "isotope": "121Sb", "quadrupole_coupling_size_MHz": 70.3, "highest_NQR_line_MHz": 21.1}}}, "structure": {"cell": {"a": 4.486, "c": 7.681}, "sites": [["Sr", "1a", 0, 0, 0], ["Zn", "2d", "1/3", "2/3", 0.3673], ["Sb", "2d", "1/3", "2/3", 0.7293]], "relaxed_in": "r²SCAN+rVV10", "starting_structure": "a measured one from the Crystallography Open Database"}, "ground_state": {"method": "r²SCAN+rVV10", "program": "dft", "energy_above_hull_meV_per_atom": 0, "magnetic_order": "none"}, "notes_on_the_results": {"notes": ["By Löwdin's projections, Sb's p orbital along the axis of Vzz holds 1.51 electrons, and the two across it 1.45 each on average. These counts move charge from anions to cations, so they compare only between sites with like neighbours, and to about 0.03 electron. So small an imbalance says little about the gradient.", "At Sr and Zn, a coarser mesh of k-points may change the gradient by up to a quarter, or by 0.04 × 10²¹ V/m² where it is small.", "The remaining notes are on the crystal's structure and ground state.", "Learned potentials relaxed some other structures of this formula and put them higher, and DFT didn't calculate them, so one may still be lower.", "The ground state's bands, in r²SCAN+rVV10, touch or overlap only slightly, and that functional can close a real gap."]}, "run_times": {"this_property": ["r²SCAN+rVV10 single point with electric field gradients, 2 runs (5 atoms): 4 s (1,728 k-points) and 8 s (3,564 k-points) on 16 vCPUs (AMD EPYC).", "r²SCAN+rVV10 single point (5 atoms, 847 k-points): 17 s on 4 vCPUs (Intel Xeon).", "Together these used 4.3 vCPU-minutes."]}}